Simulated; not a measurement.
{"formula": "Ba3CaSi2", "space_group": "Ibam", "property": "point defect", "of": {"defect": "Ba on Ca's site"}, "method": {"name": "HSE06 supercell at one k-point, with the atoms held where r²SCAN left them after a search in PBEsol, and corrected for its size", "program": "VASP 6.6.1, with our DFT code for the band gap and the permittivities, and pydefect 0.10.1 for the correction"}, "notes": ["Charges from +2 to −2 were calculated, in a supercell of 48 atoms whose images lie 10.6 Å apart. There, at one mean-value k-point, away from Γ, VASP relaxed 19 defect structures with PBEsol, and then, with r²SCAN, the best at each charge that the defect held. A relaxation stops, often at its first step in the second functional, once it is predicted to gain under 4 meV more in the first or 8 meV in the second, and that gain is counted. One that runs out of steps may have up to 50 meV left. The size correction (after Kumagai and Oba) uses a static permittivity of 21 to 63 by axis, from our DFT code's perturbation theory with r²SCAN. That functional gives this crystal a direct gap of only 0.15 eV, so the permittivity is a rough one, from a coarse k-mesh that avoids the points of high symmetry.", "An electron that might trap itself beside it wasn't sought. Only the nearest neighbours are listed, so longer bonds may be left out."], "caution": "The crystal's structure or ground state is in some doubt; see the notes after the results.", "values": {"host_band_gap_eV": 0.34, "stable_charges": [0], "transition_levels": []}, "structure": {"cell": {"a": 7.693, "b": 16.066, "c": 7.276}, "sites": [["Ba", "4a", 0, 0, 0.25], ["Ba", "8j", 0.204, 0.313, 0], ["Ca", "4b", 0.5, 0, 0.25], ["Si", "8j", 0.2225, 0.6131, 0]], "relaxed_in": "r²SCAN", "starting_structure": "a calculated one from the Alexandria database"}, "ground_state": {"method": "r²SCAN", "program": "our DFT code", "energy_above_hull_meV_per_atom": 44, "magnetic_order": "none"}, "notes_on_the_results": {"notes": ["VASP then ran HSE06 on two of the defect's structures and on the perfect cell, with the atoms held. Those are the states that were stable in r²SCAN or might become so, and the hybrid hasn't tested any other charge. The valence-band top is the perfect cell's highest level, moved by r²SCAN's step from its k-point to the true top, and the gap of 0.3 eV is HSE06's by our DFT code.", "The defect is neutral at every Fermi level, with no level found in the gap. No positive state was found to be stable in the gap (though the crossing (+1/0) lies only 0.33 eV inside the valence band). No negative state was found to be stable in the gap.", "Counting from the valence-band top, the study from r²SCAN's energies, in the same gap, has no level in the gap.", "At a charge of 0, it has 4 Si at 3.25 Å, 2 Ca at 3.70 Å and 6 Ba at 3.84 to 3.94 Å, where Ca had 4 Si at 3.09 Å, 2 Ca at 3.64 Å and 6 Ba at 3.85 Å.", "The remaining notes are on the crystal's structure and ground state.", "In r²SCAN, a gap as narrow as this crystal's is often half the real one, or less."], "on_the_method": {"known_error": "This sort of defect wasn't checked systematically, but donors' levels deeper than 0.1 eV were 0.3 eV from measured ones on average, and anion vacancies' 0.5 eV."}}, "run_times": {"this_property": ["Our DFT code, r²SCAN single point, 2 runs (12 atoms): 5 s (24 k-points) and 9 s (96 k-points) on 4 vCPUs (AMD EPYC).", "Our DFT code, HSE06 single point with band energies, 3 runs (12 atoms, 32 k-points): from 2.4 min to 3.3 min (both of those: bands at 4 k-points) on 16 vCPUs, summing to 8.3 min.", "Our DFT code, r²SCAN single point with band energies (12 atoms, 48 k-points, bands at 4 k-points): 17 s on 4 vCPUs (Intel Xeon).", "Our DFT code, r²SCAN DFPT permittivity and Born charges with their ground state (12 atoms, 16 k-points): 2.3 min on 16 vCPUs (AMD EPYC).", "Our DFT code, r²SCAN DFPT Γ-point phonons with their ground state (12 atoms, 16 k-points): 9.3 min on 16 vCPUs (Intel Xeon).", "pydefect, finite-size charge corrections, 19 runs: 2 to 3 s each on 4 vCPUs (AMD EPYC), summing to 44 s.", "Its runs, timed or not, include those on the perfect crystal, and the semilocal search for the defect's structures."]}}